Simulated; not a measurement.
{"formula": "LaNiBN", "space_group": "P4/nmm", "property": "vacancy", "of": {"defect": "La vacancy", "charge": 0}, "method": {"name": "r²SCAN supercell, relaxed in a fixed cell", "program": "dft", "known_error": "In 25 pure metals the vacancy's energy was 0.3 eV from the measured one on average and up to 1.1 eV off; no alloy or metallic compound was checked, and of magnetic compounds only two oxides, whose O vacancies were 0.3 and 0.9 eV too high."}, "notes": ["It is in a supercell of 64 atoms that repeats every 10.5 Å.", "In the compound the chemical potential of La is at most its element's, and wherever it is lower, the vacancy costs less by as much."], "structure": {"origin_choice": 2, "cell": {"a": 3.736, "c": 7.437}, "sites": [["La", "2c", 0.25, 0.25, 0.3231], ["Ni", "2a", 0.75, 0.25, 0], ["B", "2c", 0.25, 0.25, 0.8589], ["N", "2c", 0.25, 0.25, 0.6645]], "relaxed_in": "r²SCAN", "starting_structure": "a calculated one from the Materials Project"}, "values": {"formation_energy_with_its_atom_put_in_its_element_eV": 3.83, "the_same_with_no_atom_moved_eV": 4.42, "element_as": "double hcp La (space group P6_3/mmc)", "change_of_net_moment_muB": 0.0}, "ground_state": {"method": "r²SCAN", "program": "dft", "energy_above_hull_meV_per_atom": 4, "magnetic_order": "none"}, "notes_on_the_results": {"notes": ["Relaxing moves the nearest atoms: 5 N by 0.06 to 0.26 Å outwards; 4 B by 0.01 Å outwards; 4 Ni by 0.04 Å inwards.", "A learned potential (PET-OMat) gave DFT its first guess, and found no other low minimum by pushing the atoms around this vacancy."]}, "run_times": {"this_property": ["The learned potential PET-OMat, relaxations of a supercell with a vacancy (63 atoms, 1 defect position): 53 s on 16 vCPUs (AMD EPYC).", "r²SCAN relaxation in a fixed cell, 2 runs (3×3×3 k-mesh, 5 steps): 43 s (63 atoms) and 43 s (64 atoms) on 16 vCPUs (AMD EPYC).", "r²SCAN single point, 4 runs (63 atoms): from 24 s (3×3×3 k-mesh) to 98 s (192 k-points) on 16 vCPUs (AMD EPYC), summing to 3.9 min.", "r²SCAN single point, 2 runs (8 atoms): 7 s (216 k-points) and 18 s (1,536 k-points) on 4 vCPUs.", "Together these used 1.7 vCPU-hours.", "Its runs, timed or not, include those on the perfect crystal, but not any shared ones behind its element's energy."]}}